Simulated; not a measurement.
{"formula": "MoTe2", "space_group": "P6_3/mmc", "property": "a dopant's or impurity's charge states, levels and formation energy", "of": {"defect": "Ca on Mo's site"}, "series": ["Guests on Mo's site in MoTe2 (P6_3/mmc)", "Ca on Mo's site in different crystals"], "results": {"r²SCAN+rVV10": {"method": {"name": "r²SCAN+rVV10 supercell at one k-point, searched from several starting structures in PBEsol, corrected for its size, and set against HSE06's band edges, with the energies of the states that are stable or nearly so from a larger supercell of 114 atoms at four k-points", "program": "VASP 6.6.1 for the supercells and the alignment of the band edges, and our DFT code for the host's permittivities, gap in HSE06 and competing phases, with our own scripts for the search, the relaxations and the size correction", "known_error": "As it's run here, against 16 measured levels of s and p elements on a site (12 in Si or Ge), this method was 0.09 eV off on average, or 7% of the gap (34% at worst), where guessing mid-gap is 31% off. That passed our mark. It gave no value for 2 more. The tests of the method as it's run here weren't blind: the calculation, and our rules for which values count, were refined after results on those cases had been seen, though nothing was fitted to them. Formation energies were checked only for 8 interstitial 3d metals in Si, and were 0.43 eV (16%) from measured ones on average, and mostly too low.", "formation_energies": "They are VASP's, all lowered by 0.05 eV, which is our DFT code's difference from it on single points at a charge of −1, each with its own elements. That is because VASP's PAW files here are lighter."}, "values": {"host_band_gap_in_HSE06_eV": 1.19, "stable_charges": [0, -1, -2, -3], "transition_levels": [{"charges": "0/-1", "above_valence_band_eV": 0.18, "below_conduction_band_eV": 1.01}, {"charges": "-1/-2", "above_valence_band_eV": 0.8, "below_conduction_band_eV": 0.39}, {"charges": "-2/-3", "above_valence_band_eV": 1.11, "below_conduction_band_eV": 0.08}], "formation_energy_with_fermi_level_at_valence_band_top_eV": {"0": 3.89, "-1": 4.07, "-2": 4.86, "-3": 5.97, "-4": 7.29}, "formation_energy_with_fermi_level_in_mid_gap_eV": 3.47, "growth_for_these_energies": {"favours_the_defect": "most", "chemical_potentials_from_elements_at_0_K_eV": {"Ca": -3.83, "Mo": -0.92}, "in_equilibrium_with": ["elemental Te", "solid CaTe from the Materials Project"]}, "unpaired_electrons": {"0": null, "-1": null, "-2": 2, "-3": 1}, "capture_of_a_carrier": {"check_of_the_relaxation_energy": {"method": "r²SCAN+rVV10 in VASP, on its own structures, corrected for each cell's size", "in_the_first_supercell_at_one_k_point_eV": 0.04, "in_114_atoms_with_four_k_points_eV": 0.04}, "charge_before": -2, "captures": "hole", "zero_phonon_line_eV": 0.8, "relaxation_energy_eV": 0.04, "mean_phonon_energy_meV": null, "huang_rhys_factor": null, "classical_barrier_to_nonradiative_capture_eV": null, "emission_peak_if_radiative_eV": 0.76, "emission_width_at_300_K_eV": 0.11}}, "bader_charges": {"method": "Bader's partition of r²SCAN+rVV10's density in our DFT code, on VASP's structures and spins, in units of e. They are usually much smaller than formal charges.", "by_the_cell's_charge": {"0": {"guest": 1.29, "atom_that_it_replaces": 0.68, "nearest_neighbours": [{"element": "Te", "count": 6, "mean_charge": -0.5, "in_the_perfect_crystal": -0.34}]}, "−1": {"guest": 1.28, "atom_that_it_replaces": 0.68, "nearest_neighbours": [{"element": "Te", "count": 6, "mean_charge": -0.53, "in_the_perfect_crystal": -0.34}]}, "−2": {"guest": 1.27, "atom_that_it_replaces": 0.68, "nearest_neighbours": [{"element": "Te", "count": 6, "mean_charge": -0.56, "in_the_perfect_crystal": -0.34}]}, "−3": {"guest": 1.26, "atom_that_it_replaces": 0.68, "nearest_neighbours": [{"element": "Te", "count": 6, "mean_charge": -0.59, "in_the_perfect_crystal": -0.34}]}}}, "second_code": {"method": "Our DFT code repeated the stable states in r²SCAN+rVV10 as single points on VASP's structures and spins, with its own PAW files and its own energies of the elements. It then searched each for a lower electronic state, with the spin free and the atoms held. The structures, the band edges, any change in a larger supercell and any hydrogen-like estimate are taken from the first calculation, so those aren't checked.", "levels_above_valence_band": {"(0/−1)": {"VASP_eV": 0.18, "dft_eV": 0.17, "difference_as_percent_of_the_gap": -0.9}, "(−1/−2)": {"VASP_eV": 0.8, "dft_eV": 0.81, "difference_as_percent_of_the_gap": 0.9}, "(−2/−3)": {"VASP_eV": 1.11, "dft_eV": 1.11, "difference_as_percent_of_the_gap": 0.6}}, "formation_energy_from_the_elements_in_mid_gap": {"VASP_eV": 0.61, "dft_eV": 0.56, "difference_as_percent": -7.7}, "search_by_charge": {"0": "It found no state more than 0.05 eV lower.", "−1": "It found no state more than 0.05 eV lower.", "−2": "It found no state more than 0.05 eV lower.", "−3": "It found no state more than 0.05 eV lower."}}}, "HSE06": {"method": {"name": "HSE06 supercell at one k-point, with the atoms relaxed from where r²SCAN+rVV10 left them after a search in PBEsol, and corrected for its size, with r²SCAN+rVV10's changes of energy in a larger supercell of 114 atoms at four k-points", "program": "Our DFT code, after the semilocal runs in VASP 6.6.1, with our own scripts for the search, the relaxations and the size correction", "known_error": "As it's run here, against 18 measured levels of s and p elements on a site (13 in Si or Ge), this method was 0.08 eV off on average, or 9% of the gap (36% at worst), and mostly too high, where guessing mid-gap is 32% off. That passed our mark. The tests of the method as it's run here weren't blind: the calculation, and our rules for which values count, were refined after results on those cases had been seen, though nothing was fitted to them."}, "values": {"host_band_gap_eV": 1.21, "stable_charges": [0, -1, -2, -3], "transition_levels": [{"charges": "0/-1", "above_valence_band_eV": 0.08, "below_conduction_band_eV": 1.13}, {"charges": "-1/-2", "above_valence_band_eV": 0.68, "below_conduction_band_eV": 0.53}, {"charges": "-2/-3", "above_valence_band_eV": 0.97, "below_conduction_band_eV": 0.24}], "capture_of_a_carrier": {"check_of_the_relaxation_energy": {"method": "r²SCAN+rVV10 in VASP, on its own structures, corrected for each cell's size", "in_the_first_supercell_at_one_k_point_eV": 0.04, "in_114_atoms_with_four_k_points_eV": 0.04}, "charge_before": -2, "captures": "hole", "zero_phonon_line_eV": 0.68, "relaxation_energy_eV": 0.04, "mean_phonon_energy_meV": null, "huang_rhys_factor": null, "classical_barrier_to_nonradiative_capture_eV": null, "emission_peak_if_radiative_eV": 0.64, "emission_width_at_300_K_eV": 0.11}}}, "DD-RSH-CAM": {"method": {"name": "DD-RSH-CAM supercell at one k-point, with the atoms relaxed from where r²SCAN+rVV10 left them after a search in PBEsol, and corrected for its size, with r²SCAN+rVV10's changes of energy in a larger supercell of 114 atoms at four k-points", "program": "Our DFT code, after the semilocal runs in VASP 6.6.1, with our own scripts for the search, the relaxations and the size correction", "known_error": "As it's run here, against 16 measured levels of s and p elements on a site (13 in Si or Ge), this method was 0.10 eV off on average, or 10% of the gap (42% at worst), and mostly too high, where guessing mid-gap is 31% off. That passed our mark. It gave no value for 2 more. The tests of the method as it's run here weren't blind: the calculation, and our rules for which values count, were refined after results on those cases had been seen, though nothing was fitted to them."}, "values": {"host_band_gap_eV": 1.14, "stable_charges": null, "transition_levels": [{"charges": "0/-1", "above_valence_band_eV": null, "below_conduction_band_eV": null}, {"charges": "-1/-2", "above_valence_band_eV": null, "below_conduction_band_eV": null}, {"charges": "-2/-3", "above_valence_band_eV": null, "below_conduction_band_eV": null}]}}}, "formation_energy_from_the_elements_in_mid_gap": {"about": "The guest comes from its element at 0 K, and any atom that it replaces returns to its own, so no compound limits their chemical potentials. The Fermi level is in the middle of HSE06's gap, and each method has its own lowest charge there. The elements have r²SCAN's structures and magnetic orders in each method, but for weak moments and moves worth under 0.05 eV, and any change that r²SCAN found in a larger supercell is added in each. Unless it's noted otherwise, the r²SCAN and rev-vdW-DF2 values are VASP's, shifted by our DFT code's difference from it on single points in r²SCAN. The HSE06 value comes from the same code and supercells as its levels, with no dispersion forces. The rev-vdW-DF2 value comes from single points in VASP on r²SCAN's structures and spins, at each charge within 0.5 eV of the lowest in r²SCAN. HSE06's and rev-vdW-DF2's formation energies haven't been checked against measurements. HSE06's value rests on elemental Mo, and a hybrid is poorly suited to a metal with partly filled d bands.", "r²SCAN+rVV10": {"program": "VASP, shifted towards our DFT code", "charge": -1, "energy_eV": 0.56}, "HSE06": {"program": "our DFT code", "charge": -1, "energy_eV": 0.78, "by_charge_with_fermi_level_at_valence_band_top_eV": {"0": 1.3, "−1": 1.38, "−2": 2.06, "−3": 3.03}}, "rev-vdW-DF2": {"program": "VASP, shifted towards our DFT code", "charge": -1, "energy_eV": 0.61}, "agreement": {"on_the_sign": "they agree", "spread_eV": 0.22, "spread_as_percent_of_the_mean_size": 34}}, "explaining_quantities": {"about": "These are for the first supercell, and the charges that came out stable, except those whose energy is only an estimate. Each functional relaxes from the last one's structure, and stops once it's predicted to gain under 8 meV more (16 in r²SCAN, after its first step), so distances may be a few hundredths of an Å off its own minimum, or still the last one's. One k-point can split bonds that should be equal, by as much as 6% for a soft centre in a narrow gap, and so a splitting of that size doesn't show a real distortion. A guest's move off its site may be false too. Orbitals are Kohn–Sham ones at the supercell's one k-point, which misses the band edges, and count from that functional's own valence-band top with no correction for the cell's charge, so they aren't transition levels. The nearest atoms needn't all be bonded.", "host_band_edges_on_r²SCAN+rVV10's_structure_with_the_mean_potentials_aligned": {"r²SCAN+rVV10": {"valence_band_top_eV": 0.0, "conduction_band_bottom_eV": 0.86}, "HSE06": {"valence_band_top_eV": -0.25, "conduction_band_bottom_eV": 0.94}}, "host_static_permittivity_in_r²SCAN_principal_values": [8.9, 20.4, 20.4], "r²SCAN+rVV10": {"moments_and_shares": "within VASP's atomic spheres", "nearest_atoms_of_the_replaced_atom_Å": {"Te": [2.71, 2.71, 2.72, 2.72, 2.72, 2.72]}, "by_charge": {"0": {"is_settled": false, "no_atom_moved_in_this_functional": true, "nearest_atoms_Å": {"Te": [2.91, 2.91, 2.94, 2.95, 2.95, 2.95], "Mo": [3.62, 3.62]}, "guest_off_its_site_Å": 0.04, "largest_move_of_a_host_atom_Å": 0.27, "the_cell's_moment_μB": 0, "highest_filled_orbital": {"eV": -0.05, "percent_on_the_guest": 2}, "lowest_empty_orbital": {"eV": 0.2, "percent_on_the_guest": 2}}, "-1": {"is_settled": false, "no_atom_moved_in_this_functional": true, "nearest_atoms_Å": {"Te": [2.92, 2.92, 2.92, 2.93, 2.93, 2.93], "Mo": [3.63, 3.63, 3.64, 3.64]}, "guest_off_its_site_Å": 0.02, "largest_move_of_a_host_atom_Å": 0.22, "the_cell's_moment_μB": 3, "moment_on_the_guest_μB": 0.04, "highest_filled_orbital": {"eV": 0.12, "percent_on_the_guest": 2}, "lowest_empty_orbital": {"eV": 0.44, "percent_on_the_guest": 2}}, "-2": {"no_atom_moved_in_this_functional": true, "nearest_atoms_Å": {"Te": [2.92, 2.92, 2.93, 2.93, 2.93, 2.93], "Mo": [3.63, 3.63]}, "guest_off_its_site_Å": 0.04, "largest_move_of_a_host_atom_Å": 0.23, "the_cell's_moment_μB": 2, "moment_on_the_guest_μB": 0.02, "highest_filled_orbital": {"eV": 0.41, "percent_on_the_guest": 2}, "lowest_empty_orbital": {"eV": 0.76, "percent_on_the_guest": 2}}, "-3": {"nearest_atoms_Å": {"Te": [2.91, 2.91, 2.92, 2.92, 2.92, 2.92]}, "guest_off_its_site_Å": 0.06, "largest_move_of_a_host_atom_Å": 0.22, "the_cell's_moment_μB": 1, "moment_on_the_guest_μB": 0.01, "highest_filled_orbital": {"eV": 0.69, "percent_on_the_guest": 2}, "lowest_empty_orbital": {"eV": 1.0, "percent_on_the_guest": 2}}}}, "HSE06": {"moments_and_shares": "Hirshfeld's and Voronoi's, in our DFT code", "nearest_atoms_of_the_replaced_atom_Å": {"Te": [2.7, 2.7, 2.71, 2.71, 2.71, 2.71]}, "by_charge": {"0": {"nearest_atoms_Å": {"Te": [2.91, 2.92, 2.94, 2.95, 2.95, 2.95]}, "guest_off_its_site_Å": 0.02, "largest_move_of_a_host_atom_Å": 0.27, "the_cell's_moment_μB": 0, "highest_filled_orbital": {"eV": -0.1, "percent_on_the_guest": 2}, "lowest_empty_orbital": {"eV": 0.5, "percent_on_the_guest": 4}}, "-1": {"nearest_atoms_Å": {"Te": [2.92, 2.92, 2.93, 2.93, 2.93, 2.93], "Mo": [3.63, 3.63, 3.63, 3.64]}, "guest_off_its_site_Å": 0.01, "largest_move_of_a_host_atom_Å": 0.24, "the_cell's_moment_μB": 3, "moment_on_the_guest_μB": 0.1, "highest_filled_orbital": {"eV": 0.06, "percent_on_the_guest": 4}, "lowest_empty_orbital": {"eV": 0.82, "percent_on_the_guest": 4}}, "-2": {"nearest_atoms_Å": {"Te": [2.92, 2.92, 2.92, 2.92, 2.93, 2.93], "Mo": [3.62, 3.64]}, "guest_off_its_site_Å": 0.05, "largest_move_of_a_host_atom_Å": 0.25, "the_cell's_moment_μB": 2, "moment_on_the_guest_μB": 0.06, "highest_filled_orbital": {"eV": 0.37, "percent_on_the_guest": 4}, "lowest_empty_orbital": {"eV": 1.17, "percent_on_the_guest": 4}}, "-3": {"nearest_atoms_Å": {"Te": [2.91, 2.91, 2.92, 2.92, 2.92, 2.92], "Mo": [3.61, 3.61]}, "guest_off_its_site_Å": 0.06, "largest_move_of_a_host_atom_Å": 0.24, "the_cell's_moment_μB": 1, "moment_on_the_guest_μB": 0.03, "highest_filled_orbital": {"eV": 0.7, "percent_on_the_guest": 3}, "lowest_empty_orbital": {"eV": 1.4, "percent_on_the_guest": 0}}}}, "DD-RSH-CAM": {"moments_and_shares": "Hirshfeld's and Voronoi's, in our DFT code", "nearest_atoms_of_the_replaced_atom_Å": {"Te": [2.7, 2.7, 2.71, 2.71, 2.71, 2.71]}, "by_charge": {"0": {"is_settled": false, "nearest_atoms_Å": {"Te": [2.92, 2.92, 2.95, 2.95, 2.95, 2.95], "Mo": [3.64, 3.64, 3.65]}, "guest_off_its_site_Å": 0.02, "largest_move_of_a_host_atom_Å": 0.27, "the_cell's_moment_μB": 0, "highest_filled_orbital": {"eV": -0.06, "percent_on_the_guest": 2}, "lowest_empty_orbital": {"eV": 0.48, "percent_on_the_guest": 4}}, "-1": {"is_settled": false, "nearest_atoms_Å": {"Te": [2.92, 2.92, 2.93, 2.93, 2.93, 2.94], "Mo": [3.62, 3.62, 3.63, 3.64, 3.64, 3.65]}, "guest_off_its_site_Å": 0.01, "largest_move_of_a_host_atom_Å": 0.24, "the_cell's_moment_μB": 3, "moment_on_the_guest_μB": 0.09, "highest_filled_orbital": {"eV": 0.05, "percent_on_the_guest": 4}, "lowest_empty_orbital": {"eV": 0.8, "percent_on_the_guest": 4}}, "-2": {"is_settled": false, "nearest_atoms_Å": {"Te": [2.92, 2.92, 2.92, 2.92, 2.93, 2.94], "Mo": [3.61, 3.64]}, "guest_off_its_site_Å": 0.05, "largest_move_of_a_host_atom_Å": 0.25, "the_cell's_moment_μB": 2, "moment_on_the_guest_μB": 0.05, "highest_filled_orbital": {"eV": 0.33, "percent_on_the_guest": 4}, "lowest_empty_orbital": {"eV": 1.11, "percent_on_the_guest": 4}}, "-3": {"is_settled": false, "nearest_atoms_Å": {"Te": [2.92, 2.92, 2.92, 2.92, 2.93, 2.93], "Mo": [3.61, 3.61]}, "guest_off_its_site_Å": 0.06, "largest_move_of_a_host_atom_Å": 0.25, "the_cell's_moment_μB": 1, "moment_on_the_guest_μB": 0.03, "highest_filled_orbital": {"eV": 0.63, "percent_on_the_guest": 3}, "lowest_empty_orbital": {"eV": 1.36, "percent_on_the_guest": 0}}}}}, "structure": {"host": {"relaxed_in": "r²SCAN+rVV10", "relaxed_by": "our DFT code", "cell": {"a": 3.542, "c": 14.181}, "sites": [["Mo", "2c", "1/3", "2/3", 0.25], ["Te", "4f", "1/3", "2/3", 0.6235]], "starting_structure": "a measured one from the Crystallography Open Database"}, "defect_in_r²SCAN+rVV10": {"supercell_vectors_Å": [[10.627, 0.0, 0.0], [5.313, 9.203, 0.0], [0.0, 0.0, 14.181]], "the_16_nearest_atoms_from_the_guest_by_charge_Å": {"0, not settled": [["Te", -1.93, -1.12, -1.87], ["Te", -1.91, -1.11, 1.89], ["Te", 1.93, -1.2, -1.87], ["Te", -0.06, 2.28, -1.86], ["Te", 1.92, -1.19, 1.89], ["Te", -0.07, 2.26, 1.9], ["Mo", 3.62, -0.16, 0.02], ["Mo", 1.68, 3.21, 0.02], ["Mo", -3.65, -0.06, 0.02], ["Mo", -1.87, -3.14, 0.02], ["Mo", -1.87, 3.23, 0.02], ["Mo", 1.86, -3.24, 0.01], ["Te", 3.44, 1.98, -1.7], ["Te", 3.44, 1.98, 1.74], ["Te", -3.56, 2.02, -1.75], ["Te", -0.03, -4.1, -1.76]], "-1, not settled": [["Te", -1.92, -1.11, 1.9], ["Te", -1.92, -1.11, -1.9], ["Te", 1.91, -1.13, -1.9], ["Te", -0.02, 2.23, 1.9], ["Te", 1.92, -1.14, 1.9], ["Te", -0.03, 2.24, -1.89], ["Mo", 3.6, -0.09, 0.0], ["Mo", 1.72, 3.16, 0.0], ["Mo", -3.63, -0.06, 0.0], ["Mo", -1.87, -3.12, 0.0], ["Mo", -1.78, 3.18, 0.0], ["Mo", 1.86, -3.13, 0.0], ["Te", 3.5, 2.02, -1.74], ["Te", 3.5, 2.02, 1.75], ["Te", -3.53, 2.03, 1.76], ["Te", -3.53, 2.03, -1.76]], "-2": [["Te", -1.93, -1.12, -1.88], ["Te", -1.93, -1.12, 1.88], ["Te", 1.91, -1.15, 1.89], ["Te", -0.04, 2.23, 1.9], ["Te", 1.91, -1.15, -1.89], ["Te", -0.04, 2.23, -1.89], ["Mo", 1.7, 3.21, 0.0], ["Mo", 3.63, -0.14, 0.0], ["Mo", -1.81, 3.17, 0.0], ["Mo", 1.85, -3.16, 0.0], ["Mo", -3.67, -0.08, 0.0], ["Mo", -1.9, -3.15, 0.0], ["Te", 3.46, 1.99, 1.72], ["Te", 3.46, 1.99, -1.72], ["Te", -3.55, 2.01, 1.75], ["Te", -3.55, 2.01, -1.75]], "-3": [["Te", -1.93, -1.12, 1.88], ["Te", -1.93, -1.11, -1.88], ["Te", 1.87, -1.15, -1.91], ["Te", 1.88, -1.15, 1.92], ["Te", -0.05, 2.2, 1.92], ["Te", -0.05, 2.21, -1.91], ["Mo", 1.66, 3.19, 0.0], ["Mo", 3.6, -0.16, 0.0], ["Mo", 1.81, -3.17, 0.0], ["Mo", -1.82, 3.16, 0.0], ["Mo", -1.91, -3.15, 0.0], ["Mo", -3.69, -0.1, 0.0], ["Te", 3.44, 1.99, -1.71], ["Te", 3.44, 1.99, 1.72], ["Te", -3.57, 2.0, 1.76], ["Te", -3.57, 2.0, -1.76]]}}}, "notes": {"on all the methods": ["Charges from +4 to −4 were calculated, in a supercell of 54 atoms whose images lie 10.6 Å apart. There, at one mean-value k-point, away from Γ, VASP relaxed 70 defect structures with PBEsol, and then, with r²SCAN+rVV10, the best at each charge that the defect held. A relaxation stops, often at its first step in the second functional, once it is predicted to gain under 4 meV more in the first or 8 meV in the second (16 after its first step), and that gain is counted. One that runs out of steps may have up to 50 meV left. The size correction (after Kumagai and Oba) uses a static permittivity of 9 to 20 by axis. That correction takes the crystal as uniform, and served for the search's comparisons of sites, structures and spins in PBEsol and r²SCAN+rVV10, and for relaxation energies. For the formation energies and levels it was then replaced, in each functional and supercell, by a like correction for a Gaussian charge in a stack of dielectric slabs, one for each layer, with 0.5 Å of vacuum between them and the same overall permittivities. That includes a dipole across the nearest gap between layers, whose size was matched to the far atoms' potentials. None of the tests against measurements used the slabs. Of the structures in PBEsol, 28 began from random distortions, at charges of 0, −1, −2, −3 and −4. Where PBEsol left other forms near the best there, the lowest few were relaxed in r²SCAN+rVV10 too. That stage found no clearly lower state that is counted.", "This Ca has no valence electron left to give once the defect's charge is −2, so at 0 the further holes are on the host's atoms.", "Only the nearest neighbours are listed, so longer bonds may be left out.", "Every value leaves out spin–orbit coupling, which in r²SCAN+rVV10 hardly changes the host's gap.", "The host was relaxed with its symmetry kept. On a coarser k-mesh that both codes took, VASP's gap with the supercell's PAW files differs from our DFT code's in HSE06 by −0.004 eV (−0.3%), and in DD-RSH-CAM by +0.008 eV (+0.7%).", "DD-RSH-CAM's share of exact exchange comes from the electronic permittivity in r²SCAN, and wasn't made self-consistent. Fitted to the screening in the random-phase approximation on r²SCAN's bands, its inverse range is 1.32 Å⁻¹.", "The search can still miss a lower structure. In 91 settled defects of a random sample, twelve further random starting structures at each charge that they held lowered the least energy at some Fermi level by over 0.1 eV in 11, in r²SCAN's first supercell. The median of those falls was 0.4 eV (17% of the gap), and the largest 1.9 eV. Counting unstable charges too, 27 of 424 states fell by over 0.1 eV. This record's values include no such further random structures.", "To scale any error here, 0.1 eV is 8.4% of this crystal's gap in HSE06. The tests and other runs of ours that the methods' notes cite mostly used earlier builds of the programs."], "on r²SCAN+rVV10": ["Aligned by the mean electrostatic potential, HSE06's valence-band top lies 0.25 eV below r²SCAN+rVV10's, and its conduction-band bottom 0.08 eV above r²SCAN+rVV10's, whose gap is 0.86 eV with the supercell's settings. Unless it is said below, a deep level stays put while those edges move, so its depth changes by that edge's shift.", "With r²SCAN+rVV10, VASP also relaxed the states that are stable or nearly so in a larger supercell, of 114 atoms whose images lie 15.4 Å apart, and corrected them likewise. That changed their energies by −0.08 eV at 0, −0.30 eV at −1, −0.27 eV at −2, −0.31 eV at −3 and −0.43 eV at −4. In that cell they and the perfect crystal were last relaxed with four k-points in place of one, which by itself changed their energies by up to 0.02 eV. The results include those changes, while the structures and the relaxation that follows a capture are the first cell's. Any other charge takes the change of the nearest one that was repeated. Counting from the valence-band top, the first cell alone gave (0/−1) at 0.40 eV; (−1/−2) at 0.77 eV; (−2/−3) at 1.15 eV. A still larger cell might move (0/−1) and the formation energy by up to as much again, either way.", "At a charge of −2, with two unpaired electrons and 73% of the atoms' spin on four Mo, it has 6 Te at 2.92 Å, where Mo had 6 Te at 2.72 Å. At a charge of −1, with three unpaired electrons and 84% of the atoms' spin on six Mo, it has 6 Te at 2.92 Å, where Mo had 6 Te at 2.72 Å. At a charge of −3, with one unpaired electron and 63% of the atoms' spin on three Mo, it has 6 Te at 2.92 Å, where Mo had 6 Te at 2.72 Å. At a charge of 0, it has 6 Te at 2.91 to 2.95 Å, where Mo had 6 Te at 2.72 Å.", "At a charge of −2 the defect can capture a hole from the valence-band top, which frees 0.80 eV. The atoms then move, by 1.4 amu^½ Å in mass-weighted distance, and give 0.04 eV to phonons, so the emission peaks at 0.76 eV. They relax too little within the cell for the phonons' energy to be told from noise, but by a classical estimate the band is 0.11 eV wide at half its height at 300 K. As it came, that energy is 17 meV, for a Huang–Rhys factor of 2.3, which is only for information. The two states' parabolas cross 3.6 eV up, which is the classical barrier to capture without light. Any error in HSE06's gap passes into these energies. With so little relaxation the barrier can't be told from noise either. In our tests of an earlier version of this method in GaN, emission peaks were 0.15 to 0.9 eV too low, or 4 to 26% of its gap.", "Each layer's mean position in its plane was held, since in a supercell one defect can make whole layers slide, as it couldn't in a large crystal. The spin isn't settled, since in the first supercell, with two unpaired electrons the charge of 0 lies only about 0.01 eV higher than with none; and with one unpaired electron the charge of −1 lies only about 0.01 eV higher than with three. That near the conduction-band bottom, and at so high a charge, (−2/−3) may not lie in the gap at all, given the error of the correction for the cell's size. No sure result came of the search for a distortion that traps a hole at a charge of −4, so a lower state at a charge of −3 may have been missed.", "The chemical potentials rest on energies at 0 K in r²SCAN+rVV10, by our DFT code, of the elements, the host and any competing phases, each relaxed within its symmetry and searched for lower magnetic states in small cells. Those phases were picked from lists of known and predicted crystals by earlier calculations and learned potentials' estimates, so one may have been missed. Unmeasured cells that seem to be only the host with a little of the guest weren't counted."], "on HSE06": ["Our DFT code then relaxed the perfect cell and seven of the defect's structures in HSE06, on the same lattice but without dispersion forces. The perfect cell's atoms moved by up to 0.02 Å, which gained 0.13 eV, and the defect's structures were given the same moves beforehand. The valence-band top and the gap of 1.21 eV are HSE06's by our DFT code for the crystal's own cell, whose atoms were relaxed likewise, but on a k-mesh and with its symmetry kept. That widened the gap by 0.02 eV.", "At each structure's end our DFT code searched for a lower electronic state, with the net spin free. The atoms were held in that search, so it can miss a state that is lower only once they have moved. At a charge of 0 the state that counts is that search's, with opposed moments and no net spin, and lies 0.09 eV below the state with no net spin from which the search began, which is part of its gain on relaxing. At a charge of −4 it found a state 0.10 eV lower, with a net moment of 0.0 μB, which isn't counted, since the host's atoms take moments in it.", "With r²SCAN+rVV10, VASP also relaxed the states that are stable or nearly so in a larger supercell, of 114 atoms whose images lie 15.4 Å apart, and corrected them likewise. That changed their energies by −0.08 eV at 0, −0.30 eV at −1, −0.27 eV at −2, −0.31 eV at −3 and −0.43 eV at −4. In that cell they and the perfect crystal were last relaxed with four k-points in place of one, which by itself changed their energies by up to 0.02 eV. HSE06 wasn't run in that cell, and its energies at those charges are given the same changes. A still larger cell might move a level by up to as much again, either way. Any other charge takes the change of the nearest one that was repeated.", "As the Fermi level rises through the gap, the defect's charge goes from 0 to −1, then −2, then −3. (0/−1) lies 0.08 eV above the valence-band top and 1.13 eV below the conduction-band bottom. (−1/−2) lies 0.68 eV above the valence-band top and 0.53 eV below the conduction-band bottom. (−2/−3) lies 0.97 eV above the valence-band top and 0.24 eV below the conduction-band bottom. No positive state was found to be stable in the gap.", "Counting from the valence-band top, the study from r²SCAN+rVV10's energies, in HSE06's gap of 1.19 eV on r²SCAN's structure, has (0/−1) at 0.18 eV; (−1/−2) at 0.80 eV; (−2/−3) at 1.11 eV.", "At a charge of −2, with two unpaired electrons and 76% of the atoms' spin on five Mo, it has 6 Te at 2.92 Å, where Mo had 6 Te at 2.71 Å. At a charge of −1, with three unpaired electrons and 86% of the atoms' spin on seven Mo, it has 6 Te at 2.92 Å, where Mo had 6 Te at 2.71 Å. At a charge of −3, with one unpaired electron and 88% of the atoms' spin on six Mo, it has 6 Te at 2.92 Å, where Mo had 6 Te at 2.71 Å. At a charge of 0, it has 6 Te at 2.91 to 2.95 Å, where Mo had 6 Te at 2.71 Å.", "The defect's own relaxation in HSE06 gained 0.12 eV at 0, 0.01 eV at −1, 0.01 eV at −2, 0.02 eV at −3 and 0.01 eV at −4.", "At a charge of −2 the defect can capture a hole from the valence-band top, which frees 0.68 eV. The atoms then move, by 1.4 amu^½ Å in mass-weighted distance, and give 0.04 eV to phonons, so the emission peaks at 0.64 eV. They relax too little within the cell for the phonons' energy to be told from noise, but by a classical estimate the band is 0.11 eV wide at half its height at 300 K. As it came, that energy is 20 meV, for a Huang–Rhys factor of 2.1, which is only for information. The two states' parabolas cross 2.3 eV up, which is the classical barrier to capture without light. Any error in HSE06's gap passes into these energies. With so little relaxation the barrier can't be told from noise either. This hybrid's light, as it's calculated here, wasn't checked against measurement.", "Each layer's mean position in its plane was held, since in a supercell one defect can make whole layers slide, as it couldn't in a large crystal. That near the conduction-band bottom, and at so high a charge, (−2/−3) may not lie in the gap at all, given the error of the correction for the cell's size. No sure result came of the search for a distortion that traps a hole at a charge of −4, so a lower state at a charge of −3 may have been missed."], "on DD-RSH-CAM": ["Our DFT code then relaxed the perfect cell and seven of the defect's structures in DD-RSH-CAM, on the same lattice but without dispersion forces. The perfect cell's atoms moved by up to 0.02 Å, which gained 0.09 eV, and the defect's structures were given the same moves beforehand. The valence-band top and the gap of 1.14 eV are DD-RSH-CAM's by our DFT code for the crystal's own cell, whose atoms were relaxed likewise, but on a k-mesh and with its symmetry kept. That widened the gap by 0.01 eV. DD-RSH-CAM's share of exact exchange falls from 100% at short range to 6% at long range, which is the inverse of the crystal's electronic permittivity, and is half way between at 0.4 Å. Where a band edge is made of d levels whose shell isn't full, DD-RSH-CAM's gap can be far too wide: by 1 to 3 eV in the monoxides from MnO to NiO (Liu et al., 2020, J. Phys.: Condens. Matter 32, 015502). In our tests it is 0.7 eV too wide in TiO₂, whose shell is empty, and in LiCoO₂, whose cobalt has no moment, it is 6.5 eV where HSE06 gives 4.2.", "At each structure's end our DFT code searched for a lower electronic state, with the net spin free. The atoms were held in that search, so it can miss a state that is lower only once they have moved. At a charge of 0 the state that counts is that search's, with opposed moments and no net spin, and lies 0.11 eV below the state with no net spin from which the search began, which is part of its gain on relaxing. At a charge of −4 it found a state 0.14 eV lower, with a net moment of 2.0 μB, which isn't counted, since the host's atoms take moments in it.", "With r²SCAN+rVV10, VASP also relaxed the states that are stable or nearly so in a larger supercell, of 114 atoms whose images lie 15.4 Å apart, and corrected them likewise. That changed their energies by −0.08 eV at 0, −0.30 eV at −1, −0.27 eV at −2, −0.31 eV at −3 and −0.43 eV at −4. In that cell they and the perfect crystal were last relaxed with four k-points in place of one, which by itself changed their energies by up to 0.02 eV. DD-RSH-CAM wasn't run in that cell, and its energies at those charges are given the same changes. A still larger cell might move a level by up to as much again, either way. Any other charge takes the change of the nearest one that was repeated.", "As the Fermi level rises through the gap, the defect's charge seems to go from 0 to −1, then −2, then −3. (0/−1) isn't settled, and came out 0.07 eV above the valence-band top and 1.07 eV below the conduction-band bottom. (−1/−2) isn't settled, and came out 0.66 eV above the valence-band top and 0.48 eV below the conduction-band bottom. (−2/−3) isn't settled, and came out 0.93 eV above the valence-band top and 0.21 eV below the conduction-band bottom. No positive state was found to be stable in the gap.", "Counting from the valence-band top, the study from r²SCAN+rVV10's energies, in HSE06's gap of 1.2 eV, has (0/−1) at 0.18 eV; (−1/−2) at 0.80 eV; (−2/−3) at 1.11 eV. That puts (0/−1) 1.01 eV, (−1/−2) 0.39 eV and (−2/−3) 0.08 eV below HSE06's conduction-band bottom.", "At a charge of −2, with two unpaired electrons and 80% of the atoms' spin on six Mo, it has 6 Te at 2.93 Å, where Mo had 6 Te at 2.71 Å. At a charge of −1, with three unpaired electrons and 89% of the atoms' spin on seven Mo, it has 6 Te at 2.93 Å, where Mo had 6 Te at 2.71 Å. At a charge of −3, with one unpaired electron and 87% of the atoms' spin on six Mo, it has 6 Te at 2.92 Å, where Mo had 6 Te at 2.71 Å. At a charge of 0, it has 6 Te at 2.92 to 2.95 Å, where Mo had 6 Te at 2.71 Å.", "The defect's own relaxation in DD-RSH-CAM gained 0.13 eV at 0, 0.01 eV at −1, 0.01 eV at −2, 0.02 eV at −3 and 0.01 eV at −4.", "The following capture's numbers are only for information, and aren't settled, since its level isn't. At a charge of −2 the defect can capture a hole from the valence-band top, which frees 0.66 eV. The atoms then move, by 1.3 amu^½ Å in mass-weighted distance, and give 0.04 eV to phonons, so the emission peaks at 0.62 eV. They relax too little within the cell for the phonons' energy to be told from noise, but by a classical estimate the band is 0.10 eV wide at half its height at 300 K. As it came, that energy is 19 meV, for a Huang–Rhys factor of 2.0, which is only for information. The two states' parabolas cross 2.5 eV up, which is the classical barrier to capture without light. Any error in DD-RSH-CAM's gap passes into these energies.", "Each layer's mean position in its plane was held, since in a supercell one defect can make whole layers slide, as it couldn't in a large crystal. That near the conduction-band bottom, and at so high a charge, (−2/−3) may not lie in the gap at all, given the error of the correction for the cell's size. No sure result came of the search for a distortion that traps a hole at a charge of −4, so a lower state at a charge of −3 may have been missed."]}, "run_times": ["HSE06 single point, with a search for lower states, in our DFT code, 2 runs (54 atoms): 388 to 558 s each on 8 vCPUs (AMD EPYC).", "HSE06 relaxation, with a search for lower states, in our DFT code, 8 runs (54 atoms): 198 to 9,047 s each on 8 vCPUs (AMD EPYC, Intel Xeon).", "HSE06 band edges of the host in our DFT code (6 atoms): 5 s on 16 vCPUs (AMD EPYC).", "HSE06 relaxation of the host's own cell in our DFT code (6 atoms): 12 s on 8 vCPUs (AMD EPYC).", "HSE06 band edges of the host in our DFT code (6 atoms): 23 s on 8 vCPUs (Intel Xeon).", "DD-RSH-CAM single point, with a search for lower states, in our DFT code, 2 runs (54 atoms): 519 to 854 s each on 8 vCPUs (AMD EPYC).", "DD-RSH-CAM relaxation, with a search for lower states, in our DFT code, 8 runs (54 atoms): 305 to 7,634 s each on 8 vCPUs (AMD EPYC, Intel Xeon).", "DD-RSH-CAM band edges of the host in our DFT code (6 atoms): 8 s on 16 vCPUs (AMD EPYC).", "DD-RSH-CAM relaxation of the host's own cell in our DFT code (6 atoms): 12 s on 8 vCPUs (AMD EPYC).", "DD-RSH-CAM band edges of the host in our DFT code (6 atoms): 22 s on 8 vCPUs (Intel Xeon).", "HSE06 single point of a reference in our DFT code, 2 runs (1 atoms): 11 to 12 s each on 8 vCPUs (AMD EPYC).", "r²SCAN+rVV10 single point, with a search for lower states, in our DFT code, 5 runs (54 atoms): 200 to 782 s each on 8 vCPUs (AMD EPYC, AMD EPYC 9755, Intel Xeon).", "r²SCAN+rVV10 single point of a reference in our DFT code, 2 runs (1 atoms): 4 s each on 8 vCPUs (AMD EPYC)."]}